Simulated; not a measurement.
{"formula": "Mg2AgIn3", "space_group": "Pmm2", "property": "optical response and colour of a metal", "method": {"name": "r²SCAN", "program": "dft", "known_error": "In our tests on 21 metals, its reflectance near 633 nm missed the measured one by 4 percentage points in the median, but by 19 to 28 in copper, TiN and AuAl₂, and in an earlier test by 38 in VN."}, "notes": ["The spectrum is that of independent particles, without local fields or spin–orbit coupling. The free electrons' damping isn't calculated, but taken as 0.1 eV. The transitions between bands are smeared by 0.1 eV, and their lifetimes, which would smooth peaks and dips, are left out.", "A reflectance is a flat surface's at normal incidence, and the colour is that of its mirror reflection in daylight. They and ε are means over polarisations. The film is free-standing and has that mean ε, and the sunlight is AM1.5G. The sphere is far smaller than the wavelength, and a value for a range is a mean over photon energy.", "The lowest plasmon is taken as the first energy at which ε₁ rises through zero with an ε₂ under 2, or under 5 if that zero is sharp. The strongest peak of energy loss can lie far higher. Over 8 eV ε₁ often grazes zero, so the plasmon can be many eV wide, and another zero could have counted. Its energy hasn't been tested against measurement."], "structure": {"cell": {"a": 3.112, "b": 4.54, "c": 9.68}, "sites": [["Mg", "1a", 0, 0, 0], ["Mg", "1b", 0, 0.5, 0.4438], ["Ag", "1c", 0.5, 0, 0.323], ["In", "1c", 0.5, 0, 0.6176], ["In", "1d", 0.5, 0.5, 0.1515], ["In", "1d", 0.5, 0.5, 0.8241]], "relaxed_in": "r²SCAN", "starting_structure": "a calculated one from the Alexandria database"}, "values": {"unscreened_plasma_energy_of_free_electrons_eV": 7.91, "least_unscreened_plasma_energy_over_polarisations_eV": 7.08, "polarisation_of_plasmon_and_onset": "along c", "lowest_plasmon_eV": 10.84, "interband_onset_eV": null, "reflectance_percent": {"450 nm": 82, "550 nm": 83, "633 nm": 81, "650 nm": 81}, "permittivity_at_633_nm": {"ε1": -25, "ε2": 15}, "interband_ε2": {"0.5 eV": 159, "0.75 eV": 64, "1 eV": 39, "1.25 eV": 27, "1.5 eV": 21, "2 eV": 14, "3 eV": 6.6, "5 eV": 1.5}, "plasmonic_quality_−ε1/ε2_at_633_nm": 1.6, "colour_CIELAB": {"L*": 93, "a*": -1, "b*": 0, "C*": 1}, "sunlight_absorbed_by_an_opaque_piece_percent": 14, "daylight_through_a_10_nm_film_percent": 19, "width_of_hyperbolic_range_eV": 0.0, "absorption_of_a_small_sphere_in_water_um2_per_um3": {"400 to 700 nm": 7.4, "700 to 1350 nm": 1.6}, "mean_interband_ε2_from_800_to_2500_nm": 51}, "ground_state": {"method": "r²SCAN", "program": "dft", "energy_above_hull_meV_per_atom": 66, "magnetic_order": "none"}, "notes_on_the_results": {"notes": ["The free electrons' plasma energy is 7.91 eV (7.9 along a, 7.1 along b and 8.7 along c). The plasmon is given for light polarised along c, where the crystal conducts best. With the transitions between bands, the lowest plasmon lies at 10.84 eV, where that polarisation's ε₁ rises through zero and ε₂, with the free electrons' part, is 0.40.", "For light polarised along c, the ε₂ of the transitions between bands is already over 1 at 0.3 eV, the lowest energy that is looked at, so no onset is given. A clear window, in which it stays under 1 just above the plasmon, is looked for only where the plasmon lies under 5 eV.", "At 633 nm, by axis, ε is −28 + 14i along a, −11 + 22i along b and −36 + 10i along c. Depending on the polarisation, it reflects 86% along a, 66% along b and 92% along c, a contrast of 26 points.", "The absorption of a small sphere of it in water has no strong, clear peak between 0.5 and 5 eV, but rises to 252 μm² per μm³ by 5 eV. The sphere's plasmon needs ε₁ near −3.5 and a small ε₂."]}, "run_times": {"this_property": ["r²SCAN single point with independent-particle optics (6 atoms, 420 k-points, 210-point k-mesh for the optics, 80 bands, k·p interpolation between the k-points): 71 s on 4 vCPUs (Intel Xeon)."]}}